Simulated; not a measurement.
{"formula": "Sb6O7(SO4)2", "space_group": "Ccc2", "property": "effective masses", "method": {"name": "r²SCAN without spin–orbit coupling or phonons, as the bare bands' conductivity masses, averaged over each edge's carriers at 300 K", "program": "The DFT code and BoltzTraP2 26.3.1", "known_error": "We have no test on bands as narrow as its holes', whose masses depend strongly on the functional, and whose real carriers often hop as small polarons, while in our tests the electrons' masses of 12 semiconductors were 8% off HSE06's."}, "notes": ["A carrier's mass is the harmonic mean over directions.", "The distance to the next band is the least at one k-point, among the states within 0.1 eV of the edge.", "A density-of-states mass gives the effective density of states at 300 K, and can lie under the conductivity mass where a band isn't parabolic.", "Spin–orbit coupling on its heavy atoms can change the masses markedly.", "Coordinates of k are in the reciprocal axes of the conventional cell.", "The remaining notes are on the crystal's structure and ground state.", "The gap in r²SCAN is typically 20 to 30% too narrow, by our tests."], "structure": {"cell": {"a": 12.192, "b": 18.908, "c": 5.911}, "sites": [["Sb", "8d", 0.0905, 0.2084, 0], ["Sb", "8d", 0.1081, 0.0663, 0.366], ["Sb", "8d", 0.1901, 0.4343, 0.9782], ["O", "4a", 0, 0, 0.225], ["O", "8d", 0.0075, 0.1656, 0.2669], ["O", "8d", 0.0566, 0.2863, 0.5877], ["O", "8d", 0.077, 0.414, 0.5368], ["O", "8d", 0.1531, 0.1025, 0.046], ["O", "8d", 0.1906, 0.332, 0.3209], ["O", "8d", 0.2175, 0.3463, 0.7245], ["O", "8d", 0.24, 0.0012, 0.2562], ["S", "8d", 0.1328, 0.3458, 0.5343]], "relaxed_in": "r²SCAN", "starting_structure": "a measured one from the Crystallography Open Database"}, "values": {"electron_mass_mₑ": 1.2, "electron_masses_by_direction_mₑ": {"along c": 0.64, "along a": 1.3, "along b": 6.5}, "electron_density_of_states_mass_mₑ": 1.3, "effective_density_of_conduction_states_at_300_K_per_cm3": 3.8e+19, "conduction_bottom_at": "Γ", "distance_to_the_next_conduction_band_eV": 0.22, "hole_mass_mₑ": 18, "hole_masses_by_direction_mₑ": {"along c": 11, "along b": 21, "along a": 30}, "hole_density_of_states_mass_mₑ": 8.2, "effective_density_of_valence_states_at_300_K_per_cm3": 5.9e+20, "valence_top_at": "zone-boundary point k = (0, 1, 0)", "distance_to_the_next_valence_band_eV": 0.0}, "ground_state": {"method": "r²SCAN", "program": "dft", "energy_above_hull_meV_per_atom": 0, "magnetic_order": "none"}, "run_times": {"this_property": ["r²SCAN single point with band energies, 5 runs (46 atoms, 16 k-points): from 30 s (bands at 24 k-points) to 4.8 min (bands at 320 k-points) on 16 vCPUs (AMD EPYC), summing to 13 min.", "BoltzTraP2, band interpolation and Boltzmann transport (46 atoms, 12 bands, 379 irreducible k-points): 4 s on 4 vCPUs (AMD EPYC).", "Together these used 3.4 vCPU-hours."]}}